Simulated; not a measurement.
{"formula": "PbGeF6", "space_group": "R-3", "property": "relaxed structure and formation energy", "method": {"name": "r²SCAN", "program": "dft", "known_error": "On oxides and halides in our tests, it missed measured formation enthalpies by 0.07 eV per atom and volumes by 1% on average. Its competing phases and elements may have used any of our builds. Put on one zero, their energies agreed within 0.13 meV per atom in nine of ten, but about one magnetic run in fifty ended in another state."}, "notes": ["The values with spin–orbit coupling rest on a further run, with no atom moved. All the others leave it out. In our tests on four compounds of Pb, formation energies lay 0.12 eV per atom below measured enthalpies on average without the coupling, and 0.03 below with it.", "The hull is built from a list of measured and predicted phases of these elements, in the same method. Most of those were relaxed by a learned potential and then loosely by DFT, which in a few left the potential's cell as it was.", "Without spin–orbit coupling, which lowers free atoms of Tl, Pb, Bi and Po, the cohesive energy is too high.", "The formation energy is relative to fcc Pb, diamond Ge and F₂ molecules.", "Without spin–orbit coupling, the gap in r²SCAN of a halide of Tl or Pb is typically about 10% too narrow.", "With spin–orbit coupling a gap in r²SCAN is usually too narrow, so it needn't be nearer the real one than the gap without."], "structure": {"cell": {"a": 5.273, "c": 14.742}, "sites": [["Pb", "3a", 0, 0, 0], ["Ge", "3b", 0, 0, 0.5], ["F", "18f", -0.0345, 0.2597, 0.571]], "relaxed_in": "r²SCAN", "before_relaxation": {"source": "a calculated one, made by putting other elements into a structure from the Materials Project or the Crystallography Open Database and relaxing it with the learned potential PET-OMat", "space_group": "R-3", "cell": {"a": 5.809, "c": 14.492}, "sites": [["Pb", "3a", 0, 0, 0], ["Ge", "3b", 0, 0, 0.5], ["F", "18f", 0.0281, 0.2716, 0.5727]]}}, "values": {"formation_energy_eV_per_atom": -2.666, "energy_above_hull_meV_per_atom": 20, "cohesive_energy_eV_per_atom": 4.16, "band_gap_eV": 5.85, "gap_is_direct": false, "least_direct_gap_eV": 5.95, "density_g_per_cm3": 5.53, "volume_Å3_per_atom": 14.79, "magnetic_order": "none", "formation_energy_with_spin_orbit_eV_per_atom": -2.615, "band_gap_with_spin_orbit_eV": 5.42, "least_direct_gap_with_spin_orbit_eV": 5.51, "dimensions_of_bonding": 3, "is_polar": false, "nearest_neighbours_Å": {"Ge–F": 1.8, "Pb–F": 2.49}, "neighbours": {"Pb": "6 F at 2.49 Å [PbF₆ octahedron]", "Ge": "6 F at 1.80 Å [GeF₆ octahedron]", "F": "1 Ge at 1.80 Å and 1 Pb at 2.49 Å (Ge–F–Pb 131°)"}, "shortest_distances_of_other_pairs_Å": {"Pb–Ge": 3.91}, "lowest_mixture_of_other_formulas": [{"formula": "Pb2GeF8", "space_group": "C2/m", "share_of_atoms": 0.688, "formation_energy_eV_per_atom": -2.643, "structure_is_from": "Alexandria"}, {"formula": "GeF4", "space_group": "Cmce", "share_of_atoms": 0.312, "formation_energy_eV_per_atom": -2.532, "structure_is_from": "our own calculations"}], "energy_above_that_mixture_meV_per_atom": -58}, "notes_on_the_results": {"notes": ["DFT reaches this structure both by itself and after a learned potential has taken the relaxation's first steps. No distortion of lower symmetry was looked for, except any that an order of spins or orbitals brings, so the crystal may be unstable against one.", "Through its 6 F, Pb shares corners with 6 Ge. Through its 6 F, Ge shares corners with 6 Pb.", "The crystal lies 20 meV per atom above another structure of this formula, one built by analogy with a form of BaSnF₆, in space group R-3 too but with its atoms arranged differently. That structure has a formation energy of −2.686 eV per atom and 12.6 Å³ per atom, and is listed with 8 atoms in its primitive cell. On its own mesh of k-points, that structure's gap is 6.2 eV in r²SCAN.", "The GeF₄ in the mixture lies 4 meV per atom below a measured form, which is in space group I-43m (COD 1530188).", "No moments survive from a start with parallel spins.", "The band gap is indirect, from a point near k = (0, 0.38, 1.29) to the zone-boundary point k = (0, 0, 1.5). The least direct gap lies at the zone-boundary point k = (0, 0, 1.5). Here k is in the reciprocal axes of the conventional cell."]}, "run_times": {"relaxation_and_ground_state": ["r²SCAN single point, 3 runs (8 atoms): from 4 s (98 k-points, spin-polarised) to 7 s (4×4×4 k-mesh, spin-polarised) on 4 vCPUs (Intel Xeon), summing to 17 s.", "r²SCAN relaxation, 4 runs (8 atoms): from 5 s (7×7×7 k-mesh, 2 steps) to 9 s (98 k-points, 8 steps) on 4 vCPUs, summing to 27 s.", "r²SCAN single point with band energies, 2 runs (8 atoms, 98 k-points): 5 s (bands at 92 k-points) and 5 s (bands at 26 k-points) on 4 vCPUs.", "r²SCAN+SOC single point with band energies, 2 runs (8 atoms, 4×4×4 k-mesh): 6 s (bands at 9 k-points) and 14 s (with a search for the band edges over many further k-points) on 4 vCPUs (Intel Xeon).", "Together these used 4.9 vCPU-minutes."]}}